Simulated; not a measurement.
{"formula": "Sr2CaWO6", "space_group": "Pmmn", "property": "second-order optical susceptibility", "method": {"name": "the symmetry of the structure as r²SCAN relaxed it, within 0.03 Å", "program": "dft", "known_error": "It is exact for that structure, but the relaxation can lose a weak distortion, and can't find one that the starting structure's symmetry forbids."}, "notes": ["The values leave out spin–orbit coupling.", "The remaining notes are on the crystal's structure and ground state.", "A real form can lie above another if it is made at high pressure or temperature. DFT can also misrank two forms, as r²SCAN puts rutile above anatase, and hcp Co above bcc.", "In a wide-gap oxide of Ti, V, Nb, Ta, Mo or W, the gap in r²SCAN is typically 0 to 15% below the measured edge of absorption, by our tests."], "values": {"powder_d_pm_per_V": 0.0, "largest_d_with_pump_and_harmonic_polarised_alike_pm_per_V": 0.0}, "structure": {"origin_choice": 2, "cell": {"a": 5.78, "b": 8.243, "c": 5.98}, "sites": [["Sr", "4e", 0.25, 0.0115, 0.2105], ["Ca", "2a", 0.25, 0.25, 0.731], ["W", "2b", 0.25, 0.75, 0.7589], ["O", "4e", 0.25, 0.5186, 0.7777], ["O", "4f", 0.5089, 0.25, 0.4519], ["O", "4f", 0.5191, 0.25, 0.0019]], "relaxed_in": "r²SCAN", "starting_structure": "a calculated one from the Materials Project"}, "ground_state": {"method": "r²SCAN", "program": "dft", "energy_above_hull_meV_per_atom": 65, "magnetic_order": "none"}, "notes_on_the_results": {"notes": ["It is zero, since the crystal has an inversion centre.", "The remaining notes are on the crystal's structure and ground state.", "The crystal's relaxation began in space group Pmm2 with 20 atoms in the primitive cell, and ended within 0.03 Å of the higher symmetry of space group Pmmn.", "The crystal lies 65 meV per atom above another structure of this formula, a measured one (COD 2104688) in space group P2_1/c."]}}